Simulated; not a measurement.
{"formula": "BaSr2F6", "space_group": "I4/mmm", "property": "point defect", "of": {"defect": "Li on Sr's site"}, "method": {"name": "r²SCAN supercell at one k-point, searched from several starting structures in PBEsol, corrected for its size, and set against HSE06's band edges", "program": "VASP 6.6.1, with our DFT code for the band edges and the permittivity, and pydefect 0.10.1 for the correction", "known_error": "Twenty-four acceptors' levels were 0.26 eV from measured ones on average, and mostly too deep, and localised holes were up to 0.8 eV too deep; formation energies were 0.5 eV off for Schottky and Frenkel pairs, nearly all in halides, and a like calculation of neutral oxygen vacancies was 0.8 eV off."}, "notes": ["The remaining notes are on the crystal's structure and ground state.", "The gap of a halide in r²SCAN is typically 25 to 35% too narrow, by our tests."], "caution": "Some of these results are doubtful; see the notes after them.", "structure": {"cell": {"a": 4.177, "c": 17.895}, "sites": [["Ba", "2a", 0, 0, 0], ["Sr", "4e", 0, 0, 0.3295], ["F", "4d", 0, 0.5, 0.25], ["F", "8g", 0, 0.5, 0.0904]], "relaxed_in": "r²SCAN", "starting_structure": "a calculated one from the Alexandria database"}, "values": {"host_band_gap_eV": 8.66, "stable_charges": [0, -1], "further_charges_may_be_stable": true, "transition_levels": [{"charges": "0/-1", "above_valence_band_eV": 2.75, "below_conduction_band_eV": 5.91, "kind": "hole localised at the defect"}], "formation_energy_with_fermi_level_at_valence_band_top_eV": {"+1": 2.3, "0": 1.47, "-1": 4.22}, "formation_energy_with_fermi_level_in_mid_gap_eV": -0.11, "growth_for_these_energies": {"favours_the_defect": "most", "chemical_potentials_from_elements_at_0_K_eV": {"Li": -5.34, "Sr": -10.54}, "in_equilibrium_with": ["the phases into which the crystal would decompose, in its place", "F₂ gas at 1000 K and 1 bar", "solid BaF₂ from the Materials Project", "solid SrF₂ from the Materials Project", "solid LiBaF₃ from the Materials Project"]}, "unpaired_electrons": {"0": 1, "-1": 0}, "capture_of_a_carrier": {"charge_before": 0, "captures": "electron", "zero_phonon_line_eV": 5.91, "relaxation_energy_eV": 2.88, "mean_phonon_energy_meV": 44, "huang_rhys_factor": 64.8, "classical_barrier_to_nonradiative_capture_eV": 0.8, "emission_peak_if_radiative_eV": 3.03, "emission_width_at_300_K_eV": 1.01}}, "ground_state": {"method": "r²SCAN", "program": "our DFT code", "energy_above_hull_meV_per_atom": 14, "magnetic_order": "none"}, "notes_on_the_results": {"notes": ["Charges from +3 to −1 were calculated, in a supercell of 81 atoms whose images lie 12.5 Å apart. There, at one mean-value k-point, away from Γ, VASP relaxed 18 defect structures with PBEsol, and then, with r²SCAN, the best at each charge that the defect held. A relaxation stops, often at its first step in the second functional, once it is predicted to gain under 4 meV more in the first or 8 meV in the second, and that gain is counted. One that runs out of steps may have up to 50 meV left. The size correction (after Kumagai and Oba) uses a static permittivity of 7.1.", "Aligned by the mean electrostatic potential, HSE06's valence-band top lies 1.03 eV below r²SCAN's, and its conduction-band bottom 0.41 eV above r²SCAN's, whose gap is 7.23 eV with the supercell's settings. Unless it is said below, a deep level stays put while those edges move, so its depth changes by that edge's shift.", "At the level (0/−1) the hole is localised on a pair of F that were 3.15 Å apart. Its energy is taken from the orbital that it empties, in the distorted cell with that orbital filled, since r²SCAN would spread it out, and moves with the valence-band top from r²SCAN to HSE06. It isn't known whether the defect can turn positive, since no starting structure put a second hole into the first one's distortion.", "At a charge of −1, it has 4 F at 2.01 to 2.05 Å, where Sr had 8 F at 2.53 Å (of which 4 F are now 3.52 to 3.61 Å away), and lies 1.1 Å off the site. At a charge of 0 the defect has the localised hole. It is shared by two F, which close from 3.15 to 2.04 Å and hold 63% and 34% of its orbital.", "These energies put the crystal 14 meV per atom above its competing phases of other formulas, which is within the functional's error, so it is taken as level with them, which narrows the chemical potentials' range or fixes them.", "At a charge of 0 the defect can capture an electron from the conduction-band bottom, which frees 5.91 eV. The atoms then move, by 5.5 amu^½ Å in mass-weighted distance, and give 2.88 eV to phonons, so the emission peaks at 3.03 eV. Of that relaxation, 0.55 eV is the correction for the cell's size, mostly for the ions' polarisation beyond it. The motion and its forces are only those within the cell. By the forces that set off that motion, the phonons' mean energy is 44 meV, and so the Huang–Rhys factor is 65. That makes the band 0.84 eV wide at half its height in the cold, and 1.01 eV at 300 K. The two states' parabolas cross 0.80 eV up, which is the classical barrier to capture without light. Any error in HSE06's gap passes into these energies. Stiff modes rule the phonons' mean energy, so the Huang–Rhys factor is a lower bound. The electron is taken from its band's edge, though by this method it first traps itself in this crystal, by perhaps 0.64 eV, which would lower the zero-phonon line by as much. In our tests in GaN, this method's emission peaks were 0.15 to 0.9 eV too low.", "These further numbers aren't settled. A state at a charge of +2 isn't counted, since this method can't put a further, loosely held hole on the same footing as the trapped first one. If it is counted, then by r²SCAN's own states, at +2, +1, 0 and −1, without the trapped one, (+2/0) lies 0.57 eV above the valence-band top.", "By this method a hole also traps itself in the perfect crystal, by 1.76 eV, so no more than the rest of its depth binds it to the defect.", "F₂ is taken as no richer than at 1000 K and 1 bar, and all else is at 0 K. With the Fermi level less than 4.44 eV below the conduction-band bottom its energy is below zero, so it would form until it had pushed the Fermi level back.", "Only the nearest neighbours are listed, so longer bonds may be left out. HSE06 often makes so wide a gap too narrow, by a few tenths of an eV or, in the widest, by over 2 eV, so levels may lie further from one edge or both than is given, and one just inside the true gap may be missed. The edges' error also passes into the formation energies of charged states, and of those with a shallow or localised carrier."]}, "run_times": {"this_property": ["Our DFT code, r²SCAN single point (9 atoms, 64 k-points): 6 s on 4 vCPUs (AMD EPYC).", "Our DFT code, HSE06 single point with band energies (9 atoms, 75 k-points, bands at 4 k-points): 39 s on 16 vCPUs (AMD EPYC).", "Our DFT code, r²SCAN single point with band energies (9 atoms, 147 k-points, bands at 4 k-points): 7 s on 4 vCPUs (AMD EPYC).", "Our DFT code, r²SCAN DFPT Γ-point phonons, permittivity and Born charges with their ground state (9 atoms, 64 k-points, further k-points of its own for the field's response): 15 s on 16 vCPUs (AMD EPYC).", "pydefect, finite-size charge corrections, 26 runs: 2 to 4 s each on 4 vCPUs, summing to 57 s.", "Its runs, timed or not, include those on the perfect crystal, and any on an element, but not those behind its hull of competing phases."]}}